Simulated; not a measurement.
{"material": "amorphous Ge₀.₈Si₀.₂O₂ on 4H-SiC", "family": "amorphous insulators on GaN and silicon carbide", "design": {"channel": "4H-SiC", "host": "Ge", "guest": "Si", "share": 0.2, "nitrogen": 0}, "what": "one periodic stack of amorphous Ge₀.₈Si₀.₂O₂ and 4H-SiC(0001), with two interfaces", "formula": "C120Ge28H24O82Si127", "method": "Quenched from the melt with the learned potential PET-MAD, and partly relaxed in r²SCAN with the channel's inner planes held. The barriers use this stack's line-up, HSE06 edges for the channel, and dielectric-dependent PBE0 edges for the vibrating glass. The channel is two mirrored halves, whose backs are capped with hydrogen and face each other across a gap.", "check_against_measurements": {"summary": "Barriers for holes were compared with 18 photoemission values from three groups, mostly of simple oxides on GaN. A change of insulator within one group's values was 0.63 eV off, against 1.03 eV for predicting no change, but among the metal oxides alone it was hardly better than predicting no change. Barriers for electrons failed the same check (1.6 eV off, no better than no change), and oxynitrides, the interface's own dipole and the other properties are unchecked.", "properties": {"barrier for holes": {"bar": "missed, with an error in a change of 0.63 eV, where 0.5 was allowed and predicting no change gives 1.03", "least_change_taken_as_resolved": "0.65 eV"}}, "failed": {"barrier for electrons": "an error in a change of 1.63 eV, against a bar of 0.50 and 1.60 for predicting no change"}}, "known_limit": "Against 12 measured cases on GaN and SiC, ten of this method's conduction edges were within about 0.8 eV, as often high as low. MgO's was about 3 eV too low, and that of an oxide of Al and Ti 1.5 eV too high. So a change in the barrier for electrons between insulators was no better than predicting none.", "caveats": ["By our own rule, a cell is partly crystallised if its cations' strongest Bragg peak is over half a perfect crystal's. Glassy ones have 0.15 to 0.4 of it, and some lie between.", "The hybrid's gaps of these glasses can miss those of real films by about 2 eV either way. Silica's is 9.9 eV against a measured 8.9 (Afanas'ev and Stesmans, 2000), and MgO's barriers on GaN are 2.3 eV for holes and 0.1 for electrons, against a measured 1.2 and 2.8 (Supardan and colleagues, 2019)."], "quench_ps": 14.1, "partly_crystallised": false, "strongest_bragg_peak_of_the_cations": 0.193, "barriers_ev": {"electrons": -0.693, "holes": 4.693}, "r2scan_gap_at_one_k_point_ev": 0.128, "largest_force_left_ev_angstrom": 0.03, "structure_from_learned_potential": {"lattice_angstrom": [[9.228, 5.328, 0.0], [-9.228, 5.328, 0.0], [0.0, 0.0, 48.667]], "sites_fractional": [["Si", 0.9988, 0.506, 0.5626], ["Si", 0.169, 0.8402, 0.563], ["Si", 0.9932, 0.9978, 0.5648], ["Si", 0.1668, 0.3395, 0.563], ["Si", 0.3341, 0.6698, 0.5624], ["Si", 0.3318, 0.1712, 0.5616], ["Si", 0.5006, 0.5048, 0.562], ["Si", 0.6622, 0.8343, 0.5633], ["Si", 0.4984, 0.0054, 0.5633], ["Si", 0.6707, 0.3412, 0.5642], ["Si", 0.8334, 0.6701, 0.5617], ["Si", 0.8414, 0.1749, 0.5647], ["C", 0.1676, 0.6715, 0.5508], ["C", 0.3339, 0.0048, 0.5491], ["C", 0.1615, 0.1678, 0.551], ["C", 0.3329, 0.5024, 0.5493], ["C", 0.4991, 0.8387, 0.55], ["C", 0.5021, 0.3377, 0.5506], ["C", 0.6675, 0.6713, 0.5494], ["C", 0.8306, 0.0025, 0.5514], ["C", 0.6702, 0.1719, 0.5522], ["C", 0.833, 0.5034, 0.5491], ["C", 0.0009, 0.8374, 0.5504], ["C", 0.0013, 0.3397, 0.5499], ["Si", 0.1668, 0.6675, 0.5116], ["Si", 0.3333, 0.0004, 0.511], ["Si", 0.165, 0.1663, 0.5118], ["Si", 0.333, 0.5001, 0.5111], ["Si", 0.5, 0.8345, 0.5114], ["Si", 0.5009, 0.3342, 0.5115], ["Si", 0.6668, 0.6676, 0.5111], ["Si", 0.8327, 0.0004, 0.512], ["Si", 0.6676, 0.1677, 0.5123], ["Si", 0.8329, 0.5001, 0.511], ["Si", 0.0004, 0.8345, 0.5115], ["Si", 0.0, 0.3343, 0.5114], ["C", 0.1667, 0.5, 0.4985], ["C", 0.3333, 0.8333, 0.4985], ["C", 0.1667, 1.0, 0.4985], ["C", 0.3333, 0.3333, 0.4985], ["C", 0.5, 0.6667, 0.4985], ["C", 0.5, 0.1667, 0.4985], ["C", 0.6667, 0.5, 0.4985], ["C", 0.8333, 0.8333, 0.4985], ["C", 0.6667, 1.0, 0.4985], ["C", 0.8333, 0.3333, 0.4985], ["C", 0.0, 0.6667, 0.4985], ["C", 0.0, 0.1667, 0.4985], ["Si", 0.1667, 0.5, 0.4596], ["Si", 0.3333, 0.8333, 0.4596], ["Si", 0.1667, 1.0, 0.4596], ["Si", 0.3333, 0.3333, 0.4596], ["Si", 0.5, 0.6667, 0.4596], ["Si", 0.5, 0.1667, 0.4596], ["Si", 0.6667, 0.5, 0.4596], ["Si", 0.8333, 0.8333, 0.4596], ["Si", 0.6667, 1.0, 0.4596], ["Si", 0.8333, 0.3333, 0.4596], ["Si", 0.0, 0.6667, 0.4596], ["Si", 0.0, 0.1667, 0.4596], ["C", 0.1667, 0.6667, 0.4467], ["C", 0.3333, 0.0, 0.4467], ["C", 0.1667, 0.1667, 0.4467], ["C", 0.3333, 0.5, 0.4467], ["C", 0.5, 0.8333, 0.4467], ["C", 0.5, 0.3333, 0.4467], ["C", 0.6667, 0.6667, 0.4467], ["C", 0.8333, 0.0, 0.4467], ["C", 0.6667, 0.1667, 0.4467], ["C", 0.8333, 0.5, 0.4467], ["C", 0.0, 0.8333, 0.4467], ["C", 0.0, 0.3333, 0.4467], ["Si", 0.1667, 0.6667, 0.4079], ["Si", 0.3333, 0.0, 0.4079], ["Si", 0.1667, 0.1667, 0.4079], ["Si", 0.3333, 0.5, 0.4079], ["Si", 0.5, 0.8333, 0.4079], ["Si", 0.5, 0.3333, 0.4079], ["Si", 0.6667, 0.6667, 0.4079], ["Si", 0.8333, 0.0, 0.4079], ["Si", 0.6667, 0.1667, 0.4079], ["Si", 0.8333, 0.5, 0.4079], ["Si", 0.0, 0.8333, 0.4079], ["Si", 0.0, 0.3333, 0.4079], ["C", 1.0, 0.5, 0.3951], ["C", 0.1667, 0.8333, 0.3951], ["C", 0.0, 0.0, 0.3951], ["C", 0.1667, 0.3333, 0.3951], ["C", 0.3333, 0.6667, 0.3951], ["C", 0.3333, 0.1667, 0.3951], ["C", 0.5, 0.5, 0.3951], ["C", 0.6667, 0.8333, 0.3951], ["C", 0.5, 1.0, 0.3951], ["C", 0.6667, 0.3333, 0.3951], ["C", 0.8333, 0.6667, 0.3951], ["C", 0.8333, 0.1667, 0.3951], ["Si", 1.0, 0.5, 0.3562], ["Si", 0.1667, 0.8333, 0.3562], ["Si", 0.0, 0.0, 0.3562], ["Si", 0.1667, 0.3333, 0.3562], ["Si", 0.3333, 0.6667, 0.3562], ["Si", 0.3333, 0.1667, 0.3562], ["Si", 0.5, 0.5, 0.3562], ["Si", 0.6667, 0.8333, 0.3562], ["Si", 0.5, 1.0, 0.3562], ["Si", 0.6667, 0.3333, 0.3562], ["Si", 0.8333, 0.6667, 0.3562], ["Si", 0.8333, 0.1667, 0.3562], ["C", 0.1667, 0.6667, 0.3432], ["C", 0.3333, 0.0, 0.3432], ["C", 0.1667, 0.1667, 0.3432], ["C", 0.3333, 0.5, 0.3432], ["C", 0.5, 0.8333, 0.3432], ["C", 0.5, 0.3333, 0.3432], ["C", 0.6667, 0.6667, 0.3432], ["C", 0.8333, 0.0, 0.3432], ["C", 0.6667, 0.1667, 0.3432], ["C", 0.8333, 0.5, 0.3432], ["C", 0.0, 0.8333, 0.3432], ["C", 0.0, 0.3333, 0.3432], ["H", 0.1667, 0.6667, 0.3212], ["H", 0.3333, 0.0, 0.3212], ["H", 0.1667, 0.1667, 0.3212], ["H", 0.3333, 0.5, 0.3212], ["H", 0.5, 0.8333, 0.3212], ["H", 0.5, 0.3333, 0.3212], ["H", 0.6667, 0.6667, 0.3212], ["H", 0.8333, 0.0, 0.3212], ["H", 0.6667, 0.1667, 0.3212], ["H", 0.8333, 0.5, 0.3212], ["H", 0.0, 0.8333, 0.3212], ["H", 0.0, 0.3333, 0.3212], ["Si", 0.0002, 0.493, 0.9984], ["Si", 0.1596, 0.8293, 0.0022], ["Si", 0.0001, 0.9989, 0.0004], ["Si", 0.1703, 0.3364, 0.0035], ["Si", 0.3287, 0.6632, 0.9999], ["Si", 0.3255, 0.1687, 0.9996], ["Si", 0.5061, 0.5033, 0.9982], ["Si", 0.6623, 0.8367, 0.9992], ["Si", 0.4856, 0.9949, 0.9966], ["Si", 0.6632, 0.3254, 0.998], ["Si", 0.832, 0.6648, 0.9998], ["Si", 0.8434, 0.1701, 0.9975], ["C", 0.1628, 0.6625, 0.0132], ["C", 0.3286, 0.0014, 0.0127], ["C", 0.1634, 0.1655, 0.0147], ["C", 0.3408, 0.5038, 0.0134], ["C", 0.4942, 0.834, 0.0119], ["C", 0.4995, 0.3326, 0.0114], ["C", 0.6669, 0.6698, 0.0123], ["C", 0.8324, 0.9998, 0.0119], ["C", 0.6645, 0.1596, 0.0098], ["C", 0.8309, 0.4949, 0.0112], ["C", 0.9945, 0.8303, 0.0139], ["C", 0.0002, 0.3324, 0.0142], ["Si", 0.1657, 0.6651, 0.0517], ["Si", 0.3333, 0.0008, 0.0514], ["Si", 0.1661, 0.1659, 0.0524], ["Si", 0.3358, 0.5015, 0.0519], ["Si", 0.4989, 0.8341, 0.051], ["Si", 0.5001, 0.3334, 0.0509], ["Si", 0.6665, 0.6674, 0.0513], ["Si", 0.8332, 0.0004, 0.0511], ["Si", 0.6662, 0.1648, 0.0502], ["Si", 0.8329, 0.4986, 0.0508], ["Si", 0.9985, 0.8326, 0.0521], ["Si", 0.9992, 0.333, 0.052], ["C", 0.1667, 0.5, 0.0646], ["C", 0.3333, 0.8333, 0.0646], ["C", 0.1667, 1.0, 0.0646], ["C", 0.3333, 0.3333, 0.0646], ["C", 0.5, 0.6667, 0.0646], ["C", 0.5, 0.1667, 0.0646], ["C", 0.6667, 0.5, 0.0646], ["C", 0.8333, 0.8333, 0.0646], ["C", 0.6667, 1.0, 0.0646], ["C", 0.8333, 0.3333, 0.0646], ["C", 0.0, 0.6667, 0.0646], ["C", 0.0, 0.1667, 0.0646], ["Si", 0.1667, 0.5, 0.1035], ["Si", 0.3333, 0.8333, 0.1035], ["Si", 0.1667, 1.0, 0.1035], ["Si", 0.3333, 0.3333, 0.1035], ["Si", 0.5, 0.6667, 0.1035], ["Si", 0.5, 0.1667, 0.1035], ["Si", 0.6667, 0.5, 0.1035], ["Si", 0.8333, 0.8333, 0.1035], ["Si", 0.6667, 1.0, 0.1035], ["Si", 0.8333, 0.3333, 0.1035], ["Si", 0.0, 0.6667, 0.1035], ["Si", 0.0, 0.1667, 0.1035], ["C", 0.1667, 0.6667, 0.1164], ["C", 0.3333, 0.0, 0.1164], ["C", 0.1667, 0.1667, 0.1164], ["C", 0.3333, 0.5, 0.1164], ["C", 0.5, 0.8333, 0.1164], ["C", 0.5, 0.3333, 0.1164], ["C", 0.6667, 0.6667, 0.1164], ["C", 0.8333, 0.0, 0.1164], ["C", 0.6667, 0.1667, 0.1164], ["C", 0.8333, 0.5, 0.1164], ["C", 0.0, 0.8333, 0.1164], ["C", 0.0, 0.3333, 0.1164], ["Si", 0.1667, 0.6667, 0.1552], ["Si", 0.3333, 0.0, 0.1552], ["Si", 0.1667, 0.1667, 0.1552], ["Si", 0.3333, 0.5, 0.1552], ["Si", 0.5, 0.8333, 0.1552], ["Si", 0.5, 0.3333, 0.1552], ["Si", 0.6667, 0.6667, 0.1552], ["Si", 0.8333, 0.0, 0.1552], ["Si", 0.6667, 0.1667, 0.1552], ["Si", 0.8333, 0.5, 0.1552], ["Si", 0.0, 0.8333, 0.1552], ["Si", 0.0, 0.3333, 0.1552], ["C", 1.0, 0.5, 0.168], ["C", 0.1667, 0.8333, 0.168], ["C", 0.0, 0.0, 0.168], ["C", 0.1667, 0.3333, 0.168], ["C", 0.3333, 0.6667, 0.168], ["C", 0.3333, 0.1667, 0.168], ["C", 0.5, 0.5, 0.168], ["C", 0.6667, 0.8333, 0.168], ["C", 0.5, 1.0, 0.168], ["C", 0.6667, 0.3333, 0.168], ["C", 0.8333, 0.6667, 0.168], ["C", 0.8333, 0.1667, 0.168], ["Si", 1.0, 0.5, 0.2069], ["Si", 0.1667, 0.8333, 0.2069], ["Si", 0.0, 0.0, 0.2069], ["Si", 0.1667, 0.3333, 0.2069], ["Si", 0.3333, 0.6667, 0.2069], ["Si", 0.3333, 0.1667, 0.2069], ["Si", 0.5, 0.5, 0.2069], ["Si", 0.6667, 0.8333, 0.2069], ["Si", 0.5, 1.0, 0.2069], ["Si", 0.6667, 0.3333, 0.2069], ["Si", 0.8333, 0.6667, 0.2069], ["Si", 0.8333, 0.1667, 0.2069], ["C", 0.1667, 0.6667, 0.2199], ["C", 0.3333, 0.0, 0.2199], ["C", 0.1667, 0.1667, 0.2199], ["C", 0.3333, 0.5, 0.2199], ["C", 0.5, 0.8333, 0.2199], ["C", 0.5, 0.3333, 0.2199], ["C", 0.6667, 0.6667, 0.2199], ["C", 0.8333, 0.0, 0.2199], ["C", 0.6667, 0.1667, 0.2199], ["C", 0.8333, 0.5, 0.2199], ["C", 0.0, 0.8333, 0.2199], ["C", 0.0, 0.3333, 0.2199], ["H", 0.1667, 0.6667, 0.2419], ["H", 0.3333, 0.0, 0.2419], ["H", 0.1667, 0.1667, 0.2419], ["H", 0.3333, 0.5, 0.2419], ["H", 0.5, 0.8333, 0.2419], ["H", 0.5, 0.3333, 0.2419], ["H", 0.6667, 0.6667, 0.2419], ["H", 0.8333, 0.0, 0.2419], ["H", 0.6667, 0.1667, 0.2419], ["H", 0.8333, 0.5, 0.2419], ["H", 0.0, 0.8333, 0.2419], ["H", 0.0, 0.3333, 0.2419], ["O", 0.1671, 0.3505, 0.5965], ["O", 0.8625, 0.5647, 0.6471], ["O", 0.4245, 0.1335, 0.8499], ["Ge", 0.8736, 0.7238, 0.662], ["O", 0.2071, 0.1358, 0.6901], ["Ge", 0.0653, 0.5894, 0.7261], ["O", 0.9066, 0.5723, 0.7426], ["O", 0.4386, 0.6938, 0.9195], ["Ge", 0.663, 0.3056, 0.9292], ["O", 0.5072, 0.275, 0.706], ["O", 0.0974, 0.2001, 0.9292], ["O", 0.6957, 0.4779, 0.9227], ["Ge", 0.6129, 0.8051, 0.9316], ["O", 0.8827, 0.1866, 0.9644], ["Ge", 0.3316, 0.0179, 0.6107], ["O", 0.0057, 0.4691, 0.9656], ["Ge", 0.3272, 0.2146, 0.7178], ["O", 0.199, 0.008, 0.9269], ["Ge", 0.826, 0.9029, 0.7759], ["O", 0.2584, 0.1236, 0.7967], ["Ge", 0.0248, 0.268, 0.6208], ["O", 0.3397, 0.9372, 0.8824], ["O", 0.2139, 0.8575, 0.7779], ["O", 0.3529, 0.6675, 0.5957], ["O", 0.5273, 0.5756, 0.6887], ["O", 0.3213, 0.6586, 0.9668], ["O", 0.3908, 0.986, 0.6942], ["Ge", 0.6809, 0.1344, 0.7662], ["O", 0.1262, 0.1916, 0.8347], ["O", 0.5001, 0.5241, 0.5951], ["O", 0.7003, 0.9603, 0.9118], ["O", 0.1611, 0.4779, 0.9242], ["O", 0.8237, 0.6562, 0.9662], ["Si", 0.1524, 0.1064, 0.9465], ["Ge", 0.3336, 0.0459, 0.7749], ["Ge", 0.9915, 0.2174, 0.8468], ["O", 0.5159, 0.0989, 0.7823], ["O", 0.8395, 0.7096, 0.6973], ["O", 0.5383, 0.5176, 0.9643], ["Ge", 0.7591, 0.1222, 0.8964], ["O", 0.5869, 0.7277, 0.7401], ["Si", 0.4916, 0.6605, 0.6087], ["O", 0.9182, 0.1577, 0.8779], ["O", 0.833, 0.0556, 0.6439], ["O", 0.3207, 0.0603, 0.6445], ["Ge", 0.5124, 0.6884, 0.7734], ["Ge", 0.251, 0.7412, 0.7974], ["O", 0.4608, 0.6255, 0.6405], ["Ge", 0.2804, 0.9457, 0.849], ["O", 0.5112, 0.1908, 0.9083], ["Ge", 0.1234, 0.5153, 0.6675], ["O", 0.3985, 0.3538, 0.6522], ["O", 0.014, 0.4821, 0.6963], ["Ge", 0.2537, 0.175, 0.6556], ["Ge", 0.9391, 0.7423, 0.7283], ["O", 0.082, 0.3067, 0.7753], ["O", 0.1155, 0.7729, 0.7175], ["Ge", 0.986, 0.3796, 0.7922], ["O", 0.1212, 0.9399, 0.8378], ["O", 0.8363, 0.6651, 0.5952], ["Ge", 0.9167, 0.9501, 0.6334], ["Si", 0.4832, 0.1023, 0.8796], ["O", 0.3019, 0.1733, 0.9664], ["Si", 0.1164, 0.0549, 0.8164], ["O", 0.7641, 0.773, 0.6423], ["Ge", 0.0539, 0.3332, 0.9485], ["O", 0.0957, 0.5666, 0.7975], ["O", 0.7578, 0.0224, 0.7708], ["O", 0.9098, 0.8633, 0.7482], ["O", 0.6447, 0.1236, 0.7314], ["O", 0.2061, 0.7034, 0.6589], ["O", 0.2982, 0.0847, 0.7422], ["O", 0.6345, 0.8087, 0.5968], ["O", 0.3313, 0.1668, 0.595], ["O", 0.5072, 0.9, 0.6511], ["Ge", 0.2693, 0.9095, 0.9443], ["O", 0.4161, 0.7737, 0.7831], ["O", 0.653, 0.8523, 0.966], ["O", 0.1912, 0.3527, 0.9709], ["O", 0.279, 0.3422, 0.7287], ["O", 0.1891, 0.5535, 0.7433], ["O", 0.0101, 0.3906, 0.6423], ["O", 0.4828, 0.0121, 0.5971], ["O", 0.7008, 0.7104, 0.9242], ["O", 0.2468, 0.4564, 0.6732], ["O", 0.9679, 0.98, 0.598], ["O", 0.1397, 0.8218, 0.9694], ["O", 0.6945, 0.8979, 0.6923], ["O", 0.6903, 0.3647, 0.598], ["Ge", 0.558, 0.141, 0.7025], ["Ge", 0.6827, 0.0036, 0.6655], ["O", 0.018, 0.0039, 0.9673], ["O", 0.2909, 0.8083, 0.831], ["O", 0.6847, 0.1625, 0.6768], ["O", 0.1832, 0.8593, 0.5967], ["O", 0.8012, 0.2738, 0.9166], ["Ge", 0.3656, 0.8339, 0.6758], ["Ge", 0.5546, 0.7339, 0.7055], ["Ge", 0.8424, 0.5221, 0.6121], ["O", 0.095, 0.159, 0.638], ["O", 0.9351, 0.3073, 0.826], ["O", 0.4438, 0.982, 0.9626], ["O", 0.6345, 0.1067, 0.8715], ["O", 0.2392, 0.7608, 0.9248], ["O", 0.9613, 0.9848, 0.801], ["Ge", 0.233, 0.4219, 0.755], ["O", 0.0269, 0.8941, 0.652], ["O", 0.8176, 0.3114, 0.776], ["O", 0.8715, 0.1917, 0.598], ["O", 0.6455, 0.3, 0.9645], ["Si", 0.281, 0.6397, 0.9342], ["Si", 0.41, 0.5021, 0.664], ["Si", 0.6873, 0.5872, 0.9451], ["O", 0.6773, 0.7494, 0.7908], ["O", 0.989, 0.5152, 0.5962], ["O", 0.3865, 0.5037, 0.7762], ["O", 0.3891, 0.7294, 0.701]]}, "structure_after_r2scan": {"lattice_angstrom": [[9.228, 5.328, 0.0], [-9.228, 5.328, 0.0], [0.0, 0.0, 48.667]], "sites_fractional": [["Si", 0.9998, 0.503, 0.5626], ["Si", 0.1689, 0.8367, 0.563], ["Si", 0.9946, 0.9956, 0.5643], ["Si", 0.1678, 0.3366, 0.5629], ["Si", 0.3347, 0.6672, 0.5627], ["Si", 0.3322, 0.1688, 0.562], ["Si", 0.501, 0.5018, 0.5618], ["Si", 0.663, 0.8315, 0.5634], ["Si", 0.4999, 0.0025, 0.5632], ["Si", 0.6702, 0.3379, 0.5641], ["Si", 0.834, 0.6678, 0.5619], ["Si", 0.8415, 0.1719, 0.5646], ["C", 0.1682, 0.6688, 0.551], ["C", 0.3344, 0.0026, 0.5494], ["C", 0.1628, 0.1658, 0.5511], ["C", 0.3334, 0.5003, 0.5494], ["C", 0.4998, 0.8361, 0.5502], ["C", 0.5017, 0.3348, 0.5508], ["C", 0.6682, 0.6689, 0.5496], ["C", 0.8312, 0.0, 0.5515], ["C", 0.6707, 0.1694, 0.5523], ["C", 0.8335, 0.5012, 0.5493], ["C", 0.0012, 0.8348, 0.5504], ["C", 0.0021, 0.3372, 0.5502], ["Si", 0.167, 0.667, 0.5115], ["Si", 0.3334, 0.0001, 0.5111], ["Si", 0.1653, 0.166, 0.5117], ["Si", 0.3329, 0.4998, 0.5111], ["Si", 0.5, 0.834, 0.5114], ["Si", 0.5007, 0.3337, 0.5115], ["Si", 0.6671, 0.6673, 0.5111], ["Si", 0.8326, 0.9998, 0.5119], ["Si", 0.6678, 0.1672, 0.5121], ["Si", 0.833, 0.4998, 0.5111], ["Si", 0.0004, 0.8339, 0.5114], ["Si", 0.0002, 0.3339, 0.5114], ["C", 0.1667, 0.5, 0.4985], ["C", 0.3333, 0.8333, 0.4985], ["C", 0.1667, 1.0, 0.4985], ["C", 0.3333, 0.3333, 0.4985], ["C", 0.5, 0.6667, 0.4985], ["C", 0.5, 0.1667, 0.4985], ["C", 0.6667, 0.5, 0.4985], ["C", 0.8333, 0.8333, 0.4985], ["C", 0.6667, 1.0, 0.4985], ["C", 0.8333, 0.3333, 0.4985], ["C", 0.0, 0.6667, 0.4985], ["C", 0.0, 0.1667, 0.4985], ["Si", 0.1667, 0.5, 0.4596], ["Si", 0.3333, 0.8333, 0.4596], ["Si", 0.1667, 1.0, 0.4596], ["Si", 0.3333, 0.3333, 0.4596], ["Si", 0.5, 0.6667, 0.4596], ["Si", 0.5, 0.1667, 0.4596], ["Si", 0.6667, 0.5, 0.4596], ["Si", 0.8333, 0.8333, 0.4596], ["Si", 0.6667, 1.0, 0.4596], ["Si", 0.8333, 0.3333, 0.4596], ["Si", 0.0, 0.6667, 0.4596], ["Si", 0.0, 0.1667, 0.4596], ["C", 0.1667, 0.6667, 0.4467], ["C", 0.3333, 0.0, 0.4467], ["C", 0.1667, 0.1667, 0.4467], ["C", 0.3333, 0.5, 0.4467], ["C", 0.5, 0.8333, 0.4467], ["C", 0.5, 0.3333, 0.4467], ["C", 0.6667, 0.6667, 0.4467], ["C", 0.8333, 0.0, 0.4467], ["C", 0.6667, 0.1667, 0.4467], ["C", 0.8333, 0.5, 0.4467], ["C", 0.0, 0.8333, 0.4467], ["C", 0.0, 0.3333, 0.4467], ["Si", 0.1667, 0.6667, 0.4079], ["Si", 0.3333, 0.0, 0.4079], ["Si", 0.1667, 0.1667, 0.4079], ["Si", 0.3333, 0.5, 0.4079], ["Si", 0.5, 0.8333, 0.4079], ["Si", 0.5, 0.3333, 0.4079], ["Si", 0.6667, 0.6667, 0.4079], ["Si", 0.8333, 0.0, 0.4079], ["Si", 0.6667, 0.1667, 0.4079], ["Si", 0.8333, 0.5, 0.4079], ["Si", 0.0, 0.8333, 0.4079], ["Si", 0.0, 0.3333, 0.4079], ["C", 1.0, 0.5, 0.3951], ["C", 0.1667, 0.8333, 0.3951], ["C", 0.0, 0.0, 0.3951], ["C", 0.1667, 0.3333, 0.3951], ["C", 0.3333, 0.6667, 0.3951], ["C", 0.3333, 0.1667, 0.3951], ["C", 0.5, 0.5, 0.3951], ["C", 0.6667, 0.8333, 0.3951], ["C", 0.5, 1.0, 0.3951], ["C", 0.6667, 0.3333, 0.3951], ["C", 0.8333, 0.6667, 0.3951], ["C", 0.8333, 0.1667, 0.3951], ["Si", 1.0, 0.5, 0.3562], ["Si", 0.1667, 0.8333, 0.3562], ["Si", 0.0, 0.0, 0.3562], ["Si", 0.1667, 0.3333, 0.3562], ["Si", 0.3333, 0.6667, 0.3562], ["Si", 0.3333, 0.1667, 0.3562], ["Si", 0.5, 0.5, 0.3562], ["Si", 0.6667, 0.8333, 0.3562], ["Si", 0.5, 1.0, 0.3562], ["Si", 0.6667, 0.3333, 0.3562], ["Si", 0.8333, 0.6667, 0.3562], ["Si", 0.8333, 0.1667, 0.3562], ["C", 0.1667, 0.6667, 0.3432], ["C", 0.3333, 0.0, 0.3432], ["C", 0.1667, 0.1667, 0.3432], ["C", 0.3333, 0.5, 0.3432], ["C", 0.5, 0.8333, 0.3432], ["C", 0.5, 0.3333, 0.3432], ["C", 0.6667, 0.6667, 0.3432], ["C", 0.8333, 0.0, 0.3432], ["C", 0.6667, 0.1667, 0.3432], ["C", 0.8333, 0.5, 0.3432], ["C", 0.0, 0.8333, 0.3432], ["C", 0.0, 0.3333, 0.3432], ["H", 0.1667, 0.6667, 0.3212], ["H", 0.3333, 0.0, 0.3212], ["H", 0.1667, 0.1667, 0.3212], ["H", 0.3333, 0.5, 0.3212], ["H", 0.5, 0.8333, 0.3212], ["H", 0.5, 0.3333, 0.3212], ["H", 0.6667, 0.6667, 0.3212], ["H", 0.8333, 0.0, 0.3212], ["H", 0.6667, 0.1667, 0.3212], ["H", 0.8333, 0.5, 0.3212], ["H", 0.0, 0.8333, 0.3212], ["H", 0.0, 0.3333, 0.3212], ["Si", 0.0005, 0.4925, 0.9989], ["Si", 0.1611, 0.8287, 0.0022], ["Si", 0.0015, 0.9981, 0.0006], ["Si", 0.1708, 0.3354, 0.0036], ["Si", 0.3299, 0.6626, 0.0002], ["Si", 0.3264, 0.1677, 1.0], ["Si", 0.5074, 0.5017, 0.9984], ["Si", 0.6635, 0.835, 0.9996], ["Si", 0.4874, 0.9947, 0.9972], ["Si", 0.6653, 0.3246, 0.9986], ["Si", 0.8331, 0.664, 0.0002], ["Si", 0.8437, 0.1685, 0.9981], ["C", 0.1639, 0.662, 0.0132], ["C", 0.3294, 0.0007, 0.0128], ["C", 0.1642, 0.165, 0.0147], ["C", 0.3415, 0.5026, 0.0133], ["C", 0.4955, 0.833, 0.0119], ["C", 0.5007, 0.3313, 0.0113], ["C", 0.6677, 0.6687, 0.0124], ["C", 0.8333, 0.9983, 0.012], ["C", 0.6657, 0.1589, 0.0102], ["C", 0.8317, 0.4945, 0.0115], ["C", 0.9959, 0.8295, 0.0138], ["C", 0.0009, 0.3317, 0.0144], ["Si", 0.1658, 0.665, 0.0517], ["Si", 0.3333, 0.0006, 0.0515], ["Si", 0.166, 0.1658, 0.0524], ["Si", 0.3361, 0.5013, 0.0518], ["Si", 0.499, 0.8338, 0.0511], ["Si", 0.5002, 0.3331, 0.051], ["Si", 0.6666, 0.6672, 0.0513], ["Si", 0.8335, 0.0001, 0.0512], ["Si", 0.6664, 0.1645, 0.0505], ["Si", 0.8331, 0.4986, 0.051], ["Si", 0.9986, 0.8325, 0.0521], ["Si", 0.9995, 0.3329, 0.0521], ["C", 0.1667, 0.5, 0.0646], ["C", 0.3333, 0.8333, 0.0646], ["C", 0.1667, 1.0, 0.0646], ["C", 0.3333, 0.3333, 0.0646], ["C", 0.5, 0.6667, 0.0646], ["C", 0.5, 0.1667, 0.0646], ["C", 0.6667, 0.5, 0.0646], ["C", 0.8333, 0.8333, 0.0646], ["C", 0.6667, 1.0, 0.0646], ["C", 0.8333, 0.3333, 0.0646], ["C", 0.0, 0.6667, 0.0646], ["C", 0.0, 0.1667, 0.0646], ["Si", 0.1667, 0.5, 0.1035], ["Si", 0.3333, 0.8333, 0.1035], ["Si", 0.1667, 1.0, 0.1035], ["Si", 0.3333, 0.3333, 0.1035], ["Si", 0.5, 0.6667, 0.1035], ["Si", 0.5, 0.1667, 0.1035], ["Si", 0.6667, 0.5, 0.1035], ["Si", 0.8333, 0.8333, 0.1035], ["Si", 0.6667, 1.0, 0.1035], ["Si", 0.8333, 0.3333, 0.1035], ["Si", 0.0, 0.6667, 0.1035], ["Si", 0.0, 0.1667, 0.1035], ["C", 0.1667, 0.6667, 0.1164], ["C", 0.3333, 0.0, 0.1164], ["C", 0.1667, 0.1667, 0.1164], ["C", 0.3333, 0.5, 0.1164], ["C", 0.5, 0.8333, 0.1164], ["C", 0.5, 0.3333, 0.1164], ["C", 0.6667, 0.6667, 0.1164], ["C", 0.8333, 0.0, 0.1164], ["C", 0.6667, 0.1667, 0.1164], ["C", 0.8333, 0.5, 0.1164], ["C", 0.0, 0.8333, 0.1164], ["C", 0.0, 0.3333, 0.1164], ["Si", 0.1667, 0.6667, 0.1552], ["Si", 0.3333, 0.0, 0.1552], ["Si", 0.1667, 0.1667, 0.1552], ["Si", 0.3333, 0.5, 0.1552], ["Si", 0.5, 0.8333, 0.1552], ["Si", 0.5, 0.3333, 0.1552], ["Si", 0.6667, 0.6667, 0.1552], ["Si", 0.8333, 0.0, 0.1552], ["Si", 0.6667, 0.1667, 0.1552], ["Si", 0.8333, 0.5, 0.1552], ["Si", 0.0, 0.8333, 0.1552], ["Si", 0.0, 0.3333, 0.1552], ["C", 1.0, 0.5, 0.168], ["C", 0.1667, 0.8333, 0.168], ["C", 0.0, 0.0, 0.168], ["C", 0.1667, 0.3333, 0.168], ["C", 0.3333, 0.6667, 0.168], ["C", 0.3333, 0.1667, 0.168], ["C", 0.5, 0.5, 0.168], ["C", 0.6667, 0.8333, 0.168], ["C", 0.5, 1.0, 0.168], ["C", 0.6667, 0.3333, 0.168], ["C", 0.8333, 0.6667, 0.168], ["C", 0.8333, 0.1667, 0.168], ["Si", 1.0, 0.5, 0.2069], ["Si", 0.1667, 0.8333, 0.2069], ["Si", 0.0, 0.0, 0.2069], ["Si", 0.1667, 0.3333, 0.2069], ["Si", 0.3333, 0.6667, 0.2069], ["Si", 0.3333, 0.1667, 0.2069], ["Si", 0.5, 0.5, 0.2069], ["Si", 0.6667, 0.8333, 0.2069], ["Si", 0.5, 1.0, 0.2069], ["Si", 0.6667, 0.3333, 0.2069], ["Si", 0.8333, 0.6667, 0.2069], ["Si", 0.8333, 0.1667, 0.2069], ["C", 0.1667, 0.6667, 0.2199], ["C", 0.3333, 0.0, 0.2199], ["C", 0.1667, 0.1667, 0.2199], ["C", 0.3333, 0.5, 0.2199], ["C", 0.5, 0.8333, 0.2199], ["C", 0.5, 0.3333, 0.2199], ["C", 0.6667, 0.6667, 0.2199], ["C", 0.8333, 0.0, 0.2199], ["C", 0.6667, 0.1667, 0.2199], ["C", 0.8333, 0.5, 0.2199], ["C", 0.0, 0.8333, 0.2199], ["C", 0.0, 0.3333, 0.2199], ["H", 0.1667, 0.6667, 0.2419], ["H", 0.3333, 0.0, 0.2419], ["H", 0.1667, 0.1667, 0.2419], ["H", 0.3333, 0.5, 0.2419], ["H", 0.5, 0.8333, 0.2419], ["H", 0.5, 0.3333, 0.2419], ["H", 0.6667, 0.6667, 0.2419], ["H", 0.8333, 0.0, 0.2419], ["H", 0.6667, 0.1667, 0.2419], ["H", 0.8333, 0.5, 0.2419], ["H", 0.0, 0.8333, 0.2419], ["H", 0.0, 0.3333, 0.2419], ["O", 0.1697, 0.344, 0.5968], ["O", 0.8626, 0.5527, 0.6467], ["O", 0.4473, 0.1261, 0.8504], ["Ge", 0.8811, 0.714, 0.6612], ["O", 0.2196, 0.1189, 0.6895], ["Ge", 0.0828, 0.5767, 0.726], ["O", 0.9257, 0.5635, 0.7426], ["O", 0.4416, 0.6908, 0.9199], ["Ge", 0.684, 0.3069, 0.9302], ["O", 0.5219, 0.2613, 0.7083], ["O", 0.0955, 0.1981, 0.9295], ["O", 0.7064, 0.4752, 0.9232], ["Ge", 0.6157, 0.7999, 0.9322], ["O", 0.8829, 0.1849, 0.965], ["Ge", 0.3337, 0.0106, 0.6099], ["O", 0.0034, 0.4672, 0.9659], ["Ge", 0.3376, 0.1951, 0.7173], ["O", 0.2062, 0.0109, 0.9269], ["Ge", 0.8474, 0.8876, 0.7754], ["O", 0.2783, 0.0977, 0.7981], ["Ge", 0.0256, 0.2565, 0.62], ["O", 0.3804, 0.9298, 0.8822], ["O", 0.2377, 0.8373, 0.7766], ["O", 0.3539, 0.6632, 0.5962], ["O", 0.5356, 0.5644, 0.6881], ["O", 0.3232, 0.6589, 0.9669], ["O", 0.4064, 0.9748, 0.6961], ["Ge", 0.7036, 0.1216, 0.766], ["O", 0.1382, 0.1629, 0.8353], ["O", 0.5005, 0.5187, 0.5952], ["O", 0.6979, 0.9576, 0.9123], ["O", 0.162, 0.4787, 0.9246], ["O", 0.8261, 0.6552, 0.9665], ["Si", 0.1546, 0.1063, 0.9467], ["Ge", 0.3511, 0.0266, 0.7742], ["Ge", 0.0087, 0.1953, 0.8481], ["O", 0.5347, 0.081, 0.7811], ["O", 0.8554, 0.6988, 0.6969], ["O", 0.5427, 0.5147, 0.9644], ["Ge", 0.7841, 0.1241, 0.898], ["O", 0.6014, 0.7237, 0.7386], ["Si", 0.4929, 0.6555, 0.6085], ["O", 0.9416, 0.1439, 0.8798], ["O", 0.8396, 0.0463, 0.6432], ["O", 0.3274, 0.0491, 0.6444], ["Ge", 0.532, 0.6714, 0.7719], ["Ge", 0.2738, 0.726, 0.7979], ["O", 0.4662, 0.6179, 0.6405], ["Ge", 0.3101, 0.936, 0.8498], ["O", 0.5385, 0.1847, 0.9084], ["Ge", 0.1309, 0.5021, 0.667], ["O", 0.4074, 0.342, 0.6528], ["O", 0.0276, 0.4662, 0.6969], ["Ge", 0.2597, 0.1638, 0.6548], ["Ge", 0.9574, 0.7308, 0.7272], ["O", 0.1059, 0.2937, 0.7766], ["O", 0.134, 0.7604, 0.7171], ["Ge", 0.0088, 0.3655, 0.7934], ["O", 0.1439, 0.919, 0.8393], ["O", 0.8385, 0.6619, 0.5957], ["Ge", 0.9232, 0.9406, 0.6327], ["Si", 0.5159, 0.1005, 0.8794], ["O", 0.3029, 0.174, 0.9667], ["Si", 0.1343, 0.0284, 0.8173], ["O", 0.7698, 0.7667, 0.6434], ["Ge", 0.0518, 0.3336, 0.9489], ["O", 0.1166, 0.5527, 0.7989], ["O", 0.7824, 0.0114, 0.7719], ["O", 0.9316, 0.8534, 0.7472], ["O", 0.6736, 0.1201, 0.7309], ["O", 0.2098, 0.6918, 0.6599], ["O", 0.303, 0.0695, 0.7431], ["O", 0.6362, 0.8042, 0.5972], ["O", 0.331, 0.1607, 0.5956], ["O", 0.5107, 0.8899, 0.651], ["Ge", 0.2752, 0.9115, 0.9447], ["O", 0.4397, 0.7534, 0.7852], ["O", 0.6557, 0.8491, 0.9662], ["O", 0.1893, 0.3515, 0.9709], ["O", 0.2856, 0.3208, 0.7278], ["O", 0.201, 0.537, 0.7444], ["O", 0.0135, 0.3769, 0.6428], ["O", 0.4858, 0.0068, 0.5972], ["O", 0.7024, 0.7048, 0.924], ["O", 0.2552, 0.4449, 0.673], ["O", 0.9731, 0.9793, 0.5979], ["O", 0.144, 0.8222, 0.9694], ["O", 0.7001, 0.891, 0.6917], ["O", 0.6883, 0.359, 0.5982], ["Ge", 0.5756, 0.131, 0.7029], ["Ge", 0.6886, 0.9936, 0.6642], ["O", 0.0208, 0.0028, 0.9674], ["O", 0.3199, 0.8017, 0.8305], ["O", 0.6964, 0.154, 0.6762], ["O", 0.1831, 0.8529, 0.5969], ["O", 0.8281, 0.279, 0.9176], ["Ge", 0.3712, 0.8232, 0.6761], ["Ge", 0.563, 0.724, 0.7041], ["Ge", 0.8422, 0.5153, 0.6112], ["O", 0.0998, 0.1506, 0.6389], ["O", 0.9651, 0.2971, 0.8276], ["O", 0.4476, 0.9832, 0.963], ["O", 0.6728, 0.1189, 0.8709], ["O", 0.2457, 0.7636, 0.9248], ["O", 0.9801, 0.9543, 0.8012], ["Ge", 0.2487, 0.4052, 0.7543], ["O", 0.0335, 0.884, 0.6513], ["O", 0.8382, 0.2955, 0.7778], ["O", 0.8706, 0.1863, 0.5983], ["O", 0.6522, 0.2974, 0.9649], ["Si", 0.2838, 0.64, 0.9344], ["Si", 0.4179, 0.4916, 0.6632], ["Si", 0.6915, 0.5832, 0.9453], ["O", 0.6977, 0.73, 0.7887], ["O", 0.99, 0.5091, 0.5965], ["O", 0.4086, 0.4863, 0.7737], ["O", 0.3953, 0.7164, 0.7009]]}, "definitions": "The barrier for holes is the channel's valence edge less the insulator's, and that for electrons is the insulator's conduction edge less the channel's. By our own rule, the glass's valence edge passes over one filled level for every 20 anions, which in oxides usually puts it 0.2 to 0.7 eV under the highest, and with nitrogen can put it further. Its conduction edge passes over up to as many empty levels that are spread over fewer than ten atoms.", "run_times": ["r²SCAN and HSE06 on the channel's crystal (8 atoms): 8 s on 16 vCPUs (Intel Xeon).", "melt, quench and vibrations of the glass with PET-MAD, 6 runs (120 atoms): 2,340 to 3,196 s each on 4 vCPUs (AMD EPYC).", "r²SCAN relaxation of the glass in the DFT code, 6 runs (120 atoms): 107 to 389 s each on 16 vCPUs (AMD EPYC, Intel Xeon).", "levels of the glass in the DFT code, once with HSE06 and twice with dielectric-dependent PBE0, 6 runs (120 atoms): 426 to 855 s each on 16 vCPUs (AMD EPYC, Intel Xeon).", "melt and quench of the insulator on the channel with PET-MAD, 10 runs (285 atoms): 647 to 4,274 s each on 16 vCPUs (AMD EPYC, Intel Xeon).", "r²SCAN relaxation of the stack in the DFT code, 10 runs (381 atoms): 244 to 818 s each on 16 vCPUs (Intel Xeon)."]}